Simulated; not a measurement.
{"formula": "Sr4Zr3TiO12", "space_group": "P-1", "property": "point defect", "of": {"defect": "Tb on Sr's site", "site": ["Sr", "2i", 0.4975, 0.9778, 0.7421]}, "method": {"name": "r²SCAN supercell at one k-point, searched from several starting structures in PBEsol, corrected for its size, and set against HSE06's band edges, with the 4f electrons of Tb held in the core, as many as Tb³⁺ has", "program": "VASP 6.6.1, with our DFT code for the band edges and the permittivity, and pydefect 0.10.1 for the correction", "known_error": "This sort of defect wasn't checked systematically, but donors' levels deeper than 0.1 eV were 0.4 eV from measured ones on average, and anion vacancies' 0.6 eV; any level at which the 4f shell of Tb gains or loses an electron is missing, and so is any charge that needs one; formation energies were 0.5 eV off for Schottky and Frenkel pairs, nearly all in halides, and a like calculation of neutral oxygen vacancies was 0.8 eV off."}, "notes": ["Only the nearest neighbours are listed, so longer bonds may be left out. In such a compound of Ti, HSE06's gap may be too wide as well as too narrow, and the levels' depths err with it. The edges' error also passes into the formation energies of charged states, and of those with a shallow or localised carrier.", "The remaining notes are on the crystal's structure and ground state.", "In a wide-gap oxide of Ti, V, Nb, Ta, Mo or W, the gap in r²SCAN is typically 0 to 15% below the measured edge of absorption, by our tests."], "caution": "Some of these results are doubtful; see the notes after them.", "structure": {"cell": {"a": 5.736, "b": 5.742, "c": 8.138, "alpha": 89.94, "beta": 89.97, "gamma": 89.94}, "sites": [["Sr", "2i", 0.0022, 0.4805, 0.7416], ["Sr", "2i", 0.4975, 0.9778, 0.7421], ["Zr", "1a", 0, 0, 0], ["Zr", "1b", 0, 0, 0.5], ["Zr", "1e", 0.5, 0.5, 0], ["Ti", "1h", 0.5, 0.5, 0.5], ["O", "2i", 0.0636, 0.9849, 0.2511], ["O", "2i", 0.2023, 0.7017, 0.9663], ["O", "2i", 0.2417, 0.7264, 0.5309], ["O", "2i", 0.2735, 0.241, 0.5287], ["O", "2i", 0.2985, 0.2022, 0.9694], ["O", "2i", 0.4424, 0.4916, 0.2592]], "relaxed_in": "r²SCAN", "starting_structure": "a calculated one from the Materials Project"}, "values": {"host_band_gap_eV": 4.24, "stable_charges": [1], "further_charges_may_be_stable": true, "transition_levels": [], "formation_energy_with_fermi_level_at_valence_band_top_eV": {"+1": -3.67}, "formation_energy_with_fermi_level_in_mid_gap_eV": -1.55, "growth_for_these_energies": {"favours_the_defect": "most", "chemical_potentials_from_elements_at_0_K_eV": {"Tb": -1.9, "Sr": -1.29}, "in_equilibrium_with": ["the phases into which the crystal would decompose, in its place", "solid SrTiO₃ from the Materials Project", "solid SrZrO₃ from the Materials Project", "solid Tb₂O₃ from the Materials Project", "solid TiO from the Materials Project", "solid Tb₄Zr₃O₁₂ (structure by analogy)"]}}, "ground_state": {"method": "r²SCAN", "program": "our DFT code", "energy_above_hull_meV_per_atom": 14, "magnetic_order": "none"}, "notes_on_the_results": {"notes": ["Charges from +1 to −1 were calculated, in a supercell of 80 atoms whose images lie 11.5 Å apart. There, at one mean-value k-point, away from Γ, VASP relaxed eleven defect structures with PBEsol, and then, with r²SCAN, the best at each charge that the defect held. A relaxation stops, often at its first step in the second functional, once it is predicted to gain under 4 meV more in the first or 8 meV in the second, and that gain is counted. One that runs out of steps may have up to 50 meV left. The size correction (after Kumagai and Oba) uses a static permittivity of 65 to over 200 by axis. Of two sites it is on the one that is lowest at a charge of +1, by 0.06 eV in PBEsol. Its other charges were started only there, and on another site its levels may differ.", "Aligned by the mean electrostatic potential, HSE06's valence-band top lies 0.73 eV below r²SCAN's, and its conduction-band bottom 0.40 eV above r²SCAN's, whose gap is 3.11 eV with the supercell's settings. Unless it is said below, a deep level stays put while those edges move, so its depth changes by that edge's shift.", "It isn't known whether the defect can turn negative.", "At a charge of +1, it has 8 O at 2.35 to 2.79 Å, where Sr had 9 O at 2.53 to 3.07 Å (of which 1 O is now 3.44 Å away), and lies 0.3 Å off the site. At a charge of 0 the defect has the localised electron. 80% of its orbital is on one Ti. The Ti's 6 bonds to O, of 1.97 to 2.02 Å, lengthen by between 0.02 and 0.07 Å.", "The competing phases have Tb only as trivalent, so a real phase with another valence could raise the defect's least cost. These energies put the crystal 14 meV per atom above its competing phases of other formulas, which is within the functional's error, so it is taken as level with them, which narrows the chemical potentials' range or fixes them.", "The following capture's numbers are only for information, and aren't settled, since the energy of one of its two charges isn't. At a charge of 0 the defect can capture a hole from the valence-band top, which frees 3.89 eV. The atoms then move, by 1.3 amu^½ Å in mass-weighted distance, and give 0.74 eV to phonons, so the emission peaks at 3.15 eV. Of that relaxation, 0.33 eV is the correction for the cell's size, mostly for the ions' polarisation beyond it. The motion and its forces are only those within the cell. By the forces that set off that motion, the phonons' mean energy is 84 meV, and so the Huang–Rhys factor is 8.8. That makes the band 0.59 eV wide at half its height in the cold, and 0.61 eV at 300 K. The two states' parabolas cross 3.4 eV up, which is the classical barrier to capture without light. Any error in HSE06's gap passes into these energies.", "The 4f electrons of Tb are held in the core, so any band edge, level or trapping that they would bring is left out. At a charge of −1 the extra electrons spread widely from each of the search's usual starting structures that settled in PBEsol, whose conduction band lies too low. So four distorted starting structures were relaxed again at a k-point where that band lies 0.17 eV higher. None gave a settled structure with those electrons localised in the gap. A DX centre isn't ruled out.", "An electron traps itself beside it by 0.35 eV, and in the perfect crystal by 0.28 eV, so the defect hardly binds it, and the energy and levels at a charge of 0 aren't counted.", "These numbers aren't settled, and are only for information. With the Fermi level at the valence-band top, the formation energy came out at 0.22 eV at a charge of 0. A localised carrier's energy is from an orbital of the distorted cell without it, and moves with its band edge from r²SCAN to HSE06. Counted from the valence-band top, the runs put the level (+1/0) at 3.89 eV.", "O₂ is taken as no richer than at 1000 K and 1 bar, and all else is at 0 K. With the Fermi level less than 3.67 eV above the valence-band top its energy is below zero, so it would form until it had pushed the Fermi level back."]}, "run_times": {"this_property": ["Our DFT code, r²SCAN single point (20 atoms, 36 k-points): 22 s on 4 vCPUs (Intel Xeon Platinum 8488C).", "Our DFT code, HSE06 single point (20 atoms, 24 k-points): 62 s on 16 vCPUs (AMD EPYC).", "Our DFT code, r²SCAN single point with band energies (20 atoms, 64 k-points, bands at 4 k-points): 23 s on 4 vCPUs (Intel Xeon Platinum 8488C).", "Our DFT code, r²SCAN DFPT Γ-point phonons, permittivity and Born charges with their ground state (20 atoms, 36 k-points, further k-points of its own for the field's response): 3.0 min on 4 vCPUs (Intel Xeon 6975P-C).", "Our DFT code, r²SCAN DFPT Γ-point phonons with their ground state (20 atoms, 150 k-points): 2.1 min on 16 vCPUs (AMD EPYC).", "pydefect, finite-size charge corrections, 15 runs: 2 to 3 s each on 4 vCPUs (AMD EPYC), summing to 37 s.", "Its runs, timed or not, include those on the perfect crystal, and any on an element, but not those behind its hull of competing phases."]}}